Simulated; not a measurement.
{"formula": "Cs5P5Se12", "space_group": "P-4", "property": "relaxed structure and ground state", "method": {"name": "rVV10", "program": "VASP 6.6.1", "in_general": "The crystal is relaxed with density functional theory in VASP, a plane-wave PAW code, using rVV10, a nonlocal van der Waals functional, with spin. DFT starts from a learned potential's guess (PET-MAD or PET-OMat) where that lies near the starting structure, and from the starting structure too where the guess goes far. A few collinear magnetic orders are tried wherever a moment survives, and the relaxation keeps the starting symmetry unless such an order lowers it. All this is at 0 K, for perfectly ordered crystals, without zero-point energy, spin–orbit coupling or a Hubbard U. VASP gives the energies, forces and stresses, and our own optimiser moves the atoms and the cell, with the stress corrected for the finite cutoff."}, "values": {"volume_Å3_per_atom": 33.25, "density_g_per_cm3": 4.01, "formation_energy_eV_per_atom": -0.604, "band_gap_eV": 1.05, "least_direct_gap_eV": 1.12, "magnetic_order": "none"}, "structure": {"cell": {"a": 13.905, "c": 7.567}, "sites": [["Cs", "2e", 0, 0, 0.2478], ["Cs", "4h", 0.0251, 0.3251, 0.2566], ["Cs", "4h", 0.3222, 0.3473, 0.7341], ["P", "2g", 0, 0.5, 0.7606], ["P", "4h", 0.1191, 0.7461, 0.7473], ["P", "4h", 0.2073, 0.6046, 0.7333], ["Se", "4h", 0.0332, 0.3108, 0.7512], ["Se", "4h", 0.1346, 0.5178, 0.9636], ["Se", "4h", 0.1562, 0.8255, 0.5034], ["Se", "4h", 0.1595, 0.8198, 0.9948], ["Se", "4h", 0.1669, 0.5282, 0.4877], ["Se", "4h", 0.3597, 0.6261, 0.78]], "relaxed_in": "rVV10", "starting_structure": "a measured one from the Crystallography Open Database", "before_relaxation": {"space_group": "P-4", "cell": {"a": 13.968, "c": 7.546}, "sites": [["Cs", "2e", 0, 0, 0.2477], ["Cs", "4h", 0.0355, 0.324, 0.2544], ["Cs", "4h", 0.3124, 0.3453, 0.7288], ["P", "2g", 0, 0.5, 0.754], ["P", "4h", 0.1125, 0.7436, 0.7463], ["P", "4h", 0.1994, 0.6076, 0.7322], ["Se", "4h", 0.0355, 0.3129, 0.7479], ["Se", "4h", 0.1275, 0.5222, 0.9526], ["Se", "4h", 0.1473, 0.822, 0.5089], ["Se", "4h", 0.1492, 0.8144, 0.991], ["Se", "4h", 0.1651, 0.5356, 0.4867], ["Se", "4h", 0.3466, 0.6302, 0.7868]]}}, "measured": ["Measured at 292 K: a = 13.968 Å and c = 7.546 Å (Chung et al., Chemical Communications, 2007; COD 7102351). The relaxed volume is 0.6% smaller. In the measured cell, the relaxed fractional coordinates put every atom within 0.20 Å of its measured place. One P atom's nearest P in the measured crystal lies at 2.26 Å, and in the relaxed one those two lie 2.32 Å apart. Either the calculation or the measurement may be at fault, since published coordinates are often much less sure than the cell."], "notes_on_the_results": {"notes": ["Relaxed Cs₅P₅Se₁₂: space group P-4, 44 atoms in the primitive cell, 33.25 Å³ per atom, 4.01 g/cm³", "Neighbours: Cs1 has 2 Cs at 3.75 and 3.82 Å, 8 Se at 3.76 to 3.86 Å and 2 P at 3.90 Å [2 more Se at 4.35 Å]. Cs2 has 10 Se at 3.62 to 3.86 Å. Cs3 has 11 Se at 3.66 to 4.45 Å. P1 has 4 Se (2 at 2.43 and 2 at 2.67 Å). P2 has 3 Se (2 at 2.21 and 1 at 2.26 Å), 1 P at 2.32 Å and 1 Cs at 3.90 Å. P3 has 3 Se (1 at 2.17, 1 at 2.21 and 1 at 2.35 Å) and 1 P at 2.32 Å. Se1 has 2 P at 2.26 and 2.67 Å (101° apart) and 3 Cs (1 at 3.75, 1 at 3.83 and 1 at 4.05 Å). Se2 has 2 P at 2.35 and 2.43 Å (85° apart) and 4 Cs at 3.80 to 4.35 Å. Se3 and Se4 have 1 P at 2.21 Å and 5 Cs at 3.62 to 3.86 Å. Se5 has 1 P at 2.21 Å and 4 Cs at 3.66 to 3.86 Å. Se6 has 1 P at 2.17 Å and 4 Cs (3 at 3.75 to 3.96 and 1 at 4.45 Å).", "Formation energy: −0.604 eV per atom, from bcc Cs (space group Im-3m), black P (space group Cmce; measured enthalpies usually start from red P or else from white P, which lies higher) and trigonal Se (space group P3_121).", "Magnetism: no moments survive from a start with parallel spins.", "Band gap (rVV10): 1.05 eV, indirect, from Γ to M. The least direct gap is 1.12 eV, at Γ."]}, "run_times": {"this_calculation": ["The learned potential PET-MAD, first guess at the structure, which DFT may not use (44 atoms): 14 s on 4 vCPUs (AMD EPYC).", "VASP, rVV10 single point, 2 runs (44 atoms): 4.8 min (4 k-points, spin-polarised, light settings) and 5.7 min (16 k-points) on 32 vCPUs (Intel Xeon).", "The learned potential PET-OMat, finite-difference Hessian to precondition DFT's relaxation (44 atoms): 13 s on 4 vCPUs (AMD EPYC).", "VASP, rVV10 relaxation (44 atoms, 4 k-points, 7 steps): 19 min on 32 vCPUs (Intel Xeon).", "VASP, rVV10 single point with band energies (44 atoms, 8 k-points, bands at 72 k-points): 20 min on 32 vCPUs (AMD EPYC).", "Together these used 26 vCPU-hours."]}}